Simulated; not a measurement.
{"material": "FeZn₁₃ on α-Ga₂O₃(0001)", "family": "contacts to zinc oxide and gallium oxide", "design": {"semiconductor": "alpha-Ga2O3", "face": "(0001)", "contact": "FeZn13"}, "name": "FeZn₁₃ on α-Ga₂O₃(0001)", "semiconductor": "alpha-Ga2O3", "semiconductor_face": "(0001)", "contact": "FeZn13", "contact_structure": "relaxed from COD 2010723", "contact_space_group": "C2/m", "spin": "parallel moments", "terminating_element": null, "segregated_element": null, "method": "Periodic cells of alternating semiconductor and contact, each with two interfaces and its own orientation of the contact, which takes the strain. The learned potential PET-MAD chose each cell's endings and arrangement. Our DFT code then relaxed all but the semiconductor's middle in r²SCAN (PAW, 480 eV). A barrier joins r²SCAN's Fermi level to the bulk's HSE06 band edges through the electrostatic potential in that middle, with spin–orbit coupling in the valence edge. It and the interface energy are means of the cell's two interfaces. The interface energy is against the bulk semiconductor and the strained contact, whose strain energy is the learned potential's, at the chemical potentials given, which are in the middle of any range that is left free, and against the pure element for any added atoms. That with no reservoir has each cell at the potentials that favour it least, of those that the two crystals allow. A relaxation has settled once its forces are under 0.12 eV/Å and the next step promises under 0.03 eV, or once they are under 0.35 eV/Å and two steps have gained under 0.03 eV.", "check_against_measurements": {"summary": "This method failed its comparison with measurements on such contacts. Against published electron barriers of 28 contacts on ZnO and β-Ga₂O₃, it was 0.57 eV off (root mean square), and 0.28 eV too low on average. The difference between two contacts was 0.75 eV off, which is worse than the 0.25 eV of predicting none, as it makes barriers vary with the metal far more than measured ones do. Compounds and interface energies are unchecked. That comparison came before the search was made to favour stoichiometric faces, and a rerun of most of its cases was still worse than predicting none. The calculated gaps of ZnO and β-Ga₂O₃ are only 2.50 and 4.19 eV, against a measured 3.35 (as quoted in Allen's thesis, University of Canterbury, 2008) and 4.88 (as quoted by Mock et al., Physical Review B 96, 245205, 2017), so hole barriers are probably too low. So these values are this method's, and aren't known to be a real contact's.", "properties": {}}, "notes": ["every interface is clean and at 0 K; the search lets the outer 3 to 4 Å of each crystal mix, which for a reactive metal can take up most or all of the contact, as that may be only 11 Å thick", "the search is short and can miss the lowest arrangement, and the barriers have no image lowering or band bending", "the k-mesh is shifted to leave out the zone's centre, so states at a band's very edge aren't sampled; a negative barrier means that the Fermi level lies in the band, and its size is rough", "VASP supplied the band edges' small steps from the k-mesh to the true extrema, and the spin–orbit shift", "in choosing the cells, any more or less O than a stoichiometric face has was priced at whichever end of the semiconductor's range of chemical potentials favours it least", "the learned potential has no spin; in r²SCAN the moments were set parallel and no other order was tried, though the real crystal may be antiferromagnetic or nonmagnetic"], "electron_barrier_eV": 0.91, "hole_barrier_eV": 3.72, "hse06_band_gap_eV": 4.62, "interface_energy_J_per_m2": 1.01, "interface_energy_with_no_reservoir_J_per_m2": 1.01, "values_are": "means over the cells", "cells_without_a_result": 0, "barrier_standard_error_eV": 0.25, "barrier_standard_error_is": "from these cells' scatter", "chemical_potentials_against_the_elements_eV": {"Ga": -2.59, "O": -1.72, "Fe": -0.08, "Zn": -0.01}, "cells": [{"contact_face": "(110)", "contact_strains_percent": [2.3, -2.2], "area_angstrom2": 64.5, "formula": "Fe4Ga66O99Zn55", "electron_barrier_eV": 0.66, "hole_barrier_eV": 3.97, "interface_energy_J_per_m2": 1.0, "rough_electron_barriers_at_the_semiconductors_upper_and_lower_faces_from_the_field_in_its_middle_eV": [0.72, 0.59], "k_mesh": [6, 2, 1], "largest_force_eV_per_angstrom": 0.087, "relaxation_settled": true, "thickest_mixed_layer_angstrom": 0.0, "contact_atoms": 59, "contact_atoms_over_3.6_angstrom_from_the_semiconductors": 38, "structure_from_the_learned_potential": {"lattice_angstrom": [[4.984, 0.0, 0.0], [-2.492, 12.95, 0.0], [-1.515, -3.395, 38.451]], "species": ["Zn", "Zn", "Zn", "Zn", "Zn", "Zn", "Zn", "Fe", "Zn", "Fe", "Zn", "Zn", "Zn", "Zn", "Zn", "Zn", "Ga", "Ga", "Ga", "O", "O", "O", "O", "O", "O", "O", "O", "O", "Ga", "Ga", "Ga", "Ga", "Ga", "Ga", "O", "O", "O", "O", "O", "O", "O", "O", "O", "Ga", "Ga", "Ga", "Ga", "Ga", "Ga", "O", "O", "O", "O", "O", "O", "O", "O", "O", "Ga", "Ga", "Ga", "Ga", "Ga", "Ga", "O", "O", "O", "O", "O", "O", "O", "O", "O", "Ga", "Ga", "Ga", "Ga", "Ga", "Ga", "O", "O", "O", "O", "O", "O", "O", "O", "O", "Ga", "Ga", "Ga", "Ga", "Ga", "Ga", "O", "O", "O", "O", "O", "O", "O", "O", "O", "Ga", "Ga", "Ga", "Ga", "Ga", "Ga", "O", "O", "O", "O", "O", "O", "O", "O", "O", "Ga", "Ga", "Ga", "Ga", "Ga", "Ga", "O", "O", "O", "O", "O", "O", "O", "O", "O", "Ga", "Ga", "Ga", "Ga", "Ga", "Ga", "O", "O", "O", "O", "O", "O", "O", "O", "O", "Ga", "Ga", "Ga", "Ga", "Ga", "Ga", "O", "O", "O", "O", "O", "O", "O", "O", "O", "Ga", "Ga", "Ga", "Ga", "Ga", "Ga", "O", "O", "O", "O", "O", "O", "O", "O", "O", "Ga", "Ga", "Ga", "Zn", "Zn", "Zn", "Zn", "Zn", "Zn", "Zn", "Zn", "Zn", "Zn", "Zn", "Zn", "Zn", "Zn", "Zn", "Zn", "Zn", "Zn", "Zn", "Zn", "Zn", "Fe", "Fe", "Zn", "Zn", "Zn", "Zn", "Zn", "Zn", "Zn", "Zn", "Zn", "Zn", "Zn", "Zn", "Zn", "Zn", "Zn", "Zn", "Zn", "Zn", "Zn", "Zn"], "cartesian_positions_angstrom": [[2.776, 1.218, -15.831], [1.644, 7.728, -15.484], [0.508, 5.23, -15.552], [-0.692, 11.569, -15.465], [4.131, 3.254, -14.74], [-0.623, 7.41, -14.436], [2.773, 5.452, -14.494], [1.687, 3.221, -14.535], [1.694, 11.841, -14.44], [0.426, 9.633, -14.375], [0.535, 0.963, -14.431], [2.926, 9.623, -14.144], [2.745, 1.538, -13.154], [-0.063, 11.36, -12.687], [2.436, 7.275, -12.699], [0.204, 2.948, -12.587], [0.022, 8.756, -12.087], [2.443, 4.332, -12.133], [0.048, 0.017, -12.011], [3.169, 0.176, -11.674], [0.92, 7.231, -11.331], [3.251, 8.584, -11.288], [3.246, 5.862, -11.306], [3.426, 2.866, -11.375], [-1.548, 11.514, -11.251], [0.778, 4.26, -11.185], [0.788, 1.555, -11.177], [0.746, 10.279, -11.099], [-0.034, 5.805, -10.418], [2.48, 10.075, -10.358], [2.511, 1.459, -10.309], [2.468, 7.203, -9.867], [0.028, 2.914, -9.798], [-0.038, 11.432, -9.711], [-0.782, 7.074, -9.037], [1.734, 11.44, -9.007], [1.768, 0.104, -9.024], [1.714, 8.755, -9.001], [1.498, 5.782, -9.012], [4.026, 1.446, -9.032], [-0.777, 4.447, -9.014], [-1.028, 10.041, -8.952], [1.754, 2.753, -8.976], [2.489, 4.35, -8.153], [-0.007, 8.599, -8.135], [0.01, 0.012, -8.133], [-0.001, 5.751, -7.564], [2.486, 10.06, -7.515], [2.504, 1.462, -7.5], [0.745, 9.952, -6.759], [-1.732, 11.646, -6.753], [0.753, 1.315, -6.766], [0.75, 7.32, -6.754], [3.247, 5.633, -6.761], [0.984, 4.314, -6.764], [-1.516, 8.619, -6.74], [3.472, 0.007, -6.749], [3.269, 3.019, -6.747], [2.486, 7.188, -5.899], [-0.001, 11.513, -5.894], [0.008, 2.888, -5.893], [2.498, 4.319, -5.305], [-0.008, 8.628, -5.294], [4.982, -0.0, -5.291], [-0.75, 4.191, -4.503], [1.731, 5.883, -4.509], [-0.981, 7.188, -4.498], [1.734, 8.509, -4.508], [-0.763, 10.204, -4.506], [1.513, 11.506, -4.507], [-0.754, 12.827, -4.508], [4.226, 1.57, -4.506], [1.519, 2.873, -4.512], [0.0, 5.755, -3.657], [2.492, 10.072, -3.657], [2.492, 1.439, -3.657], [2.492, 7.194, -3.064], [0.0, 11.511, -3.064], [0.0, 2.878, -3.064], [3.249, 8.761, -2.24], [0.757, 7.066, -2.24], [3.471, 5.755, -2.24], [3.249, 0.128, -2.24], [-1.736, 11.382, -2.24], [0.979, 10.072, -2.24], [0.757, 4.445, -2.24], [3.249, 2.75, -2.24], [0.979, 1.439, -2.24], [0.0, 8.633, -1.417], [0.0, 0.0, -1.417], [2.492, 4.316, -1.417], [0.0, 5.755, -0.823], [2.492, 10.072, -0.823], [2.492, 1.439, -0.823], [1.736, 5.627, 0.0], [-0.757, 7.322, 0.0], [1.513, 8.633, 0.0], [-0.757, 9.944, 0.0], [1.736, 11.639, 0.0], [-0.979, 12.95, 0.0], [4.228, 1.311, 0.0], [1.736, 3.006, 0.0], [4.005, 4.316, 0.0], [2.492, 7.194, 0.823], [0.0, 11.511, 0.823], [0.0, 2.878, 0.823], [0.0, 8.633, 1.417], [2.492, 12.95, 1.417], [2.492, 4.316, 1.417], [0.757, 10.2, 2.24], [3.249, 8.505, 2.24], [0.979, 7.194, 2.24], [0.757, 1.567, 2.24], [0.757, 12.821, 2.24], [-1.513, 11.511, 2.24], [3.249, 5.884, 2.24], [0.757, 4.188, 2.24], [3.471, 2.878, 2.24], [2.492, 10.072, 3.064], [2.492, 1.439, 3.064], [0.0, 5.755, 3.064], [2.492, 7.194, 3.657], [0.0, 11.511, 3.657], [0.0, 2.878, 3.657], [-0.759, 7.063, 4.503], [1.739, 8.759, 4.504], [-0.976, 10.075, 4.503], [1.733, 11.379, 4.5], [1.738, 0.127, 4.501], [4.008, 1.442, 4.5], [1.732, 2.747, 4.5], [-0.753, 4.444, 4.503], [1.516, 5.76, 4.503], [0.001, 8.632, 5.299], [2.492, 12.948, 5.293], [2.492, 4.316, 5.296], [2.495, 10.07, 5.898], [2.493, 1.439, 5.895], [0.001, 5.758, 5.899], [0.982, 12.952, 6.74], [3.244, 3.005, 6.745], [-1.734, 11.638, 6.744], [-1.51, 8.636, 6.748], [0.982, 4.321, 6.745], [0.757, 7.323, 6.753], [0.764, 1.312, 6.752], [3.255, 5.629, 6.757], [0.766, 9.941, 6.758], [-0.002, 2.882, 7.53], [0.004, 11.513, 7.531], [2.495, 7.197, 7.544], [-2.486, 12.95, 8.127], [2.492, 4.32, 8.134], [0.006, 8.631, 8.139], [4.222, 1.553, 8.993], [-0.753, 4.178, 8.994], [-0.749, 12.812, 8.994], [-0.76, 10.186, 9.004], [1.534, 11.521, 9.001], [1.524, 2.886, 9.008], [1.726, 5.872, 9.006], [1.745, 8.497, 9.012], [-0.963, 7.204, 9.014], [2.489, 1.433, 9.796], [-0.004, 5.747, 9.812], [2.496, 10.072, 9.815], [0.001, 2.865, 10.357], [0.021, 11.501, 10.356], [2.501, 7.196, 10.378], [3.456, 5.746, 11.181], [1.001, 10.081, 11.195], [0.957, 1.427, 11.202], [3.298, 2.729, 11.261], [-1.654, 11.371, 11.276], [0.726, 4.394, 11.302], [3.24, 0.081, 11.297], [0.82, 7.049, 11.304], [3.264, 8.704, 11.338], [2.5, 4.296, 11.906], [-2.471, 12.924, 11.941], [0.056, 8.631, 11.957], [2.485, 1.407, 12.638], [2.57, 10.067, 12.679], [-0.014, 5.737, 12.672], [3.006, 5.388, 14.287], [1.743, 11.934, 14.233], [0.61, 9.584, 14.257], [1.974, 3.196, 14.31], [0.598, 1.06, 14.413], [-0.606, 7.446, 14.465], [3.107, 1.07, 15.372], [1.905, 7.463, 15.448], [2.826, 9.892, 15.57], [-0.25, 11.544, 15.68], [1.014, 5.034, 15.847], [3.971, 3.494, 15.875], [-0.035, 8.778, 16.644], [1.215, 2.391, 16.698], [-1.215, 6.127, 16.797], [-2.404, 12.653, 16.616], [1.117, 6.521, 17.97], [2.37, 0.034, 17.877], [0.03, 4.245, 18.061], [-1.235, 10.717, 17.884], [2.515, 4.235, 18.084], [1.264, 10.721, 17.822], [2.655, 8.454, 17.917], [3.902, 1.971, 17.974], [-0.092, 8.798, 19.24], [1.128, 2.262, 19.32], [-1.083, 6.154, 19.438], [-2.379, 12.599, 19.238], [-0.122, 11.373, 20.057], [1.142, 4.978, 20.202], [2.652, 10.062, 20.065], [3.985, 3.56, 20.243], [1.919, 7.539, 20.325], [3.198, 1.03, 20.3], [0.809, 9.443, 21.695], [2.009, 3.033, 21.679], [0.056, 6.847, 21.924], [1.107, 0.545, 21.671], [2.8, 5.637, 21.934], [1.588, 11.993, 21.756]]}, "structure_relaxed_in_r2scan": {"lattice_angstrom": [[4.984, 0.0, 0.0], [-2.492, 12.95, 0.0], [-1.414, -3.282, 38.467]], "species": ["Zn", "Zn", "Zn", "Zn", "Zn", "Zn", "Zn", "Fe", "Zn", "Fe", "Zn", "Zn", "Zn", "Zn", "Zn", "Zn", "Ga", "Ga", "Ga", "O", "O", "O", "O", "O", "O", "O", "O", "O", "Ga", "Ga", "Ga", "Ga", "Ga", "Ga", "O", "O", "O", "O", "O", "O", "O", "O", "O", "Ga", "Ga", "Ga", "Ga", "Ga", "Ga", "O", "O", "O", "O", "O", "O", "O", "O", "O", "Ga", "Ga", "Ga", "Ga", "Ga", "Ga", "O", "O", "O", "O", "O", "O", "O", "O", "O", "Ga", "Ga", "Ga", "Ga", "Ga", "Ga", "O", "O", "O", "O", "O", "O", "O", "O", "O", "Ga", "Ga", "Ga", "Ga", "Ga", "Ga", "O", "O", "O", "O", "O", "O", "O", "O", "O", "Ga", "Ga", "Ga", "Ga", "Ga", "Ga", "O", "O", "O", "O", "O", "O", "O", "O", "O", "Ga", "Ga", "Ga", "Ga", "Ga", "Ga", "O", "O", "O", "O", "O", "O", "O", "O", "O", "Ga", "Ga", "Ga", "Ga", "Ga", "Ga", "O", "O", "O", "O", "O", "O", "O", "O", "O", "Ga", "Ga", "Ga", "Ga", "Ga", "Ga", "O", "O", "O", "O", "O", "O", "O", "O", "O", "Ga", "Ga", "Ga", "Ga", "Ga", "Ga", "O", "O", "O", "O", "O", "O", "O", "O", "O", "Ga", "Ga", "Ga", "Zn", "Zn", "Zn", "Zn", "Zn", "Zn", "Zn", "Zn", "Zn", "Zn", "Zn", "Zn", "Zn", "Zn", "Zn", "Zn", "Zn", "Zn", "Zn", "Zn", "Zn", "Fe", "Fe", "Zn", "Zn", "Zn", "Zn", "Zn", "Zn", "Zn", "Zn", "Zn", "Zn", "Zn", "Zn", "Zn", "Zn", "Zn", "Zn", "Zn", "Zn", "Zn", "Zn"], "cartesian_positions_angstrom": [[2.765, 1.124, -15.943], [1.643, 7.674, -15.543], [0.538, 5.235, -15.686], [-0.749, 11.523, -15.474], [4.158, 3.233, -14.75], [-0.652, 7.355, -14.461], [2.78, 5.396, -14.474], [1.684, 3.197, -14.511], [1.64, 11.767, -14.514], [0.428, 9.557, -14.34], [0.533, 0.916, -14.416], [2.924, 9.588, -14.148], [2.82, 1.397, -13.29], [-0.058, 11.308, -12.681], [2.401, 7.298, -12.739], [0.223, 2.913, -12.56], [0.01, 8.727, -12.066], [2.484, 4.33, -12.081], [0.064, 0.03, -12.031], [3.188, 0.141, -11.587], [0.934, 7.218, -11.278], [3.242, 8.566, -11.23], [3.26, 5.867, -11.227], [3.465, 2.89, -11.246], [-1.546, 11.522, -11.214], [0.789, 4.256, -11.151], [0.784, 1.553, -11.109], [0.739, 10.258, -11.054], [-0.017, 5.8, -10.393], [2.476, 10.078, -10.349], [2.517, 1.469, -10.312], [2.487, 7.201, -9.881], [0.01, 2.913, -9.798], [-0.044, 11.452, -9.732], [-0.773, 7.078, -8.985], [1.722, 11.441, -8.968], [1.767, 0.106, -8.979], [1.728, 8.752, -8.957], [1.508, 5.794, -8.966], [4.012, 1.45, -8.968], [-0.761, 4.447, -8.948], [-1.022, 10.06, -8.918], [1.743, 2.759, -8.934], [2.486, 4.352, -8.148], [-0.002, 8.612, -8.138], [0.011, 0.014, -8.13], [-0.002, 5.757, -7.559], [2.484, 10.063, -7.524], [2.505, 1.46, -7.514], [0.75, 9.954, -6.724], [-1.739, 11.644, -6.719], [0.758, 1.313, -6.732], [0.745, 7.323, -6.715], [3.251, 5.635, -6.72], [0.984, 4.325, -6.721], [-1.516, 8.631, -6.706], [3.47, 0.013, -6.709], [3.26, 3.013, -6.707], [2.485, 7.193, -5.898], [-0.002, 11.516, -5.893], [0.008, 2.888, -5.893], [2.498, 4.321, -5.308], [-0.007, 8.63, -5.3], [4.981, 0.001, -5.298], [-0.754, 4.191, -4.478], [1.736, 5.884, -4.481], [-0.982, 7.194, -4.474], [1.731, 8.508, -4.481], [-0.759, 10.203, -4.481], [1.512, 11.511, -4.48], [-0.758, 12.825, -4.481], [4.231, 1.567, -4.477], [1.516, 2.878, -4.485], [0.0, 5.755, -3.657], [2.492, 10.072, -3.657], [2.492, 1.439, -3.657], [2.492, 7.194, -3.064], [0.0, 11.511, -3.064], [0.0, 2.878, -3.064], [3.249, 8.761, -2.24], [0.757, 7.066, -2.24], [3.471, 5.755, -2.24], [3.249, 0.128, -2.24], [-1.736, 11.382, -2.24], [0.979, 10.072, -2.24], [0.757, 4.445, -2.24], [3.249, 2.75, -2.24], [0.979, 1.439, -2.24], [0.0, 8.633, -1.417], [0.0, 0.0, -1.417], [2.492, 4.316, -1.417], [0.0, 5.755, -0.823], [2.492, 10.072, -0.823], [2.492, 1.439, -0.823], [1.736, 5.627, 0.0], [-0.757, 7.322, 0.0], [1.513, 8.633, 0.0], [-0.757, 9.944, 0.0], [1.736, 11.639, 0.0], [-0.979, 12.95, 0.0], [4.228, 1.311, 0.0], [1.736, 3.006, 0.0], [4.005, 4.316, 0.0], [2.492, 7.194, 0.823], [0.0, 11.511, 0.823], [0.0, 2.878, 0.823], [0.0, 8.633, 1.417], [2.492, 12.95, 1.417], [2.492, 4.316, 1.417], [0.757, 10.2, 2.24], [3.249, 8.505, 2.24], [0.979, 7.194, 2.24], [0.757, 1.567, 2.24], [0.757, 12.821, 2.24], [-1.513, 11.511, 2.24], [3.249, 5.884, 2.24], [0.757, 4.188, 2.24], [3.471, 2.878, 2.24], [2.492, 10.072, 3.064], [2.492, 1.439, 3.064], [0.0, 5.755, 3.064], [2.492, 7.194, 3.657], [0.0, 11.511, 3.657], [0.0, 2.878, 3.657], [-0.758, 7.064, 4.478], [1.732, 8.76, 4.477], [-0.979, 10.071, 4.478], [1.734, 11.381, 4.475], [1.733, 0.128, 4.476], [4.004, 1.439, 4.476], [1.734, 2.749, 4.477], [-0.76, 4.444, 4.479], [1.513, 5.755, 4.48], [-0.003, 8.63, 5.302], [2.488, 12.948, 5.298], [2.489, 4.315, 5.304], [2.49, 10.068, 5.895], [2.487, 1.439, 5.894], [-0.004, 5.754, 5.898], [0.973, 12.945, 6.705], [3.24, 3.005, 6.717], [-1.739, 11.638, 6.709], [-1.518, 8.627, 6.713], [0.972, 4.312, 6.716], [0.753, 7.322, 6.719], [0.752, 1.312, 6.719], [3.244, 5.626, 6.724], [0.755, 9.939, 6.72], [-0.011, 2.877, 7.539], [-0.005, 11.509, 7.528], [2.487, 7.192, 7.543], [-2.498, 12.951, 8.127], [2.479, 4.314, 8.14], [-0.005, 8.627, 8.137], [4.201, 1.555, 8.952], [-0.763, 4.178, 8.957], [-0.759, 12.818, 8.949], [-0.78, 10.186, 8.95], [1.517, 11.514, 8.951], [1.507, 2.874, 8.974], [1.704, 5.873, 8.958], [1.737, 8.496, 8.967], [-0.978, 7.192, 8.969], [2.476, 1.428, 9.812], [-0.019, 5.743, 9.818], [2.484, 10.07, 9.812], [-0.018, 2.863, 10.357], [-0.002, 11.503, 10.336], [2.481, 7.191, 10.363], [3.412, 5.731, 11.138], [0.967, 10.074, 11.131], [0.918, 1.409, 11.168], [3.264, 2.731, 11.212], [-1.691, 11.369, 11.209], [0.712, 4.402, 11.262], [3.212, 0.091, 11.242], [0.782, 7.058, 11.241], [3.252, 8.708, 11.279], [2.477, 4.286, 11.969], [-2.507, 12.911, 11.973], [0.041, 8.64, 11.983], [2.44, 1.418, 12.642], [2.529, 10.064, 12.655], [-0.071, 5.755, 12.645], [3.071, 5.367, 14.322], [1.797, 11.932, 14.245], [0.619, 9.609, 14.264], [1.971, 3.197, 14.334], [0.558, 1.151, 14.453], [-0.547, 7.428, 14.492], [3.107, 1.061, 15.355], [1.958, 7.453, 15.438], [2.935, 9.815, 15.478], [-0.277, 11.589, 15.613], [1.057, 5.069, 15.853], [4.116, 3.411, 15.765], [0.041, 8.74, 16.656], [1.334, 2.35, 16.784], [-1.201, 6.18, 16.866], [-2.394, 12.683, 16.602], [1.167, 6.542, 17.983], [2.424, 0.051, 17.855], [0.072, 4.255, 18.06], [-1.19, 10.728, 17.867], [2.567, 4.243, 18.111], [1.295, 10.73, 17.795], [2.671, 8.48, 17.883], [3.932, 1.995, 17.958], [-0.07, 8.784, 19.275], [1.134, 2.246, 19.388], [-1.031, 6.176, 19.503], [-2.365, 12.635, 19.198], [-0.055, 11.398, 20.057], [1.205, 4.981, 20.22], [2.679, 10.113, 20.047], [4.025, 3.599, 20.309], [1.988, 7.579, 20.315], [3.295, 1.078, 20.309], [0.919, 9.483, 21.713], [2.028, 3.035, 21.674], [0.118, 6.868, 21.882], [1.21, 0.531, 21.633], [2.821, 5.707, 21.963], [1.642, 12.041, 21.736]]}}, {"contact_face": "(110)", "contact_strains_percent": [2.3, -2.2], "area_angstrom2": 64.5, "formula": "Fe4Ga66O99Zn49", "electron_barrier_eV": 1.15, "hole_barrier_eV": 3.47, "interface_energy_J_per_m2": 1.02, "rough_electron_barriers_at_the_semiconductors_upper_and_lower_faces_from_the_field_in_its_middle_eV": [1.44, 0.86], "k_mesh": [6, 2, 1], "largest_force_eV_per_angstrom": 0.075, "relaxation_settled": true, "thickest_mixed_layer_angstrom": 0.0, "contact_atoms": 53, "contact_atoms_over_3.6_angstrom_from_the_semiconductors": 32, "structure_from_the_learned_potential": {"lattice_angstrom": [[4.984, 0.0, 0.0], [-2.492, 12.95, 0.0], [-0.312, -3.686, 37.042]], "species": ["Zn", "Zn", "Zn", "Zn", "Zn", "Zn", "Zn", "Zn", "Zn", "Zn", "Zn", "Zn", "Zn", "Ga", "Ga", "Ga", "O", "O", "O", "O", "O", "O", "O", "O", "O", "Ga", "Ga", "Ga", "Ga", "Ga", "Ga", "O", "O", "O", "O", "O", "O", "O", "O", "O", "Ga", "Ga", "Ga", "Ga", "Ga", "Ga", "O", "O", "O", "O", "O", "O", "O", "O", "O", "Ga", "Ga", "Ga", "Ga", "Ga", "Ga", "O", "O", "O", "O", "O", "O", "O", "O", "O", "Ga", "Ga", "Ga", "Ga", "Ga", "Ga", "O", "O", "O", "O", "O", "O", "O", "O", "O", "Ga", "Ga", "Ga", "Ga", "Ga", "Ga", "O", "O", "O", "O", "O", "O", "O", "O", "O", "Ga", "Ga", "Ga", "Ga", "Ga", "Ga", "O", "O", "O", "O", "O", "O", "O", "O", "O", "Ga", "Ga", "Ga", "Ga", "Ga", "Ga", "O", "O", "O", "O", "O", "O", "O", "O", "O", "Ga", "Ga", "Ga", "Ga", "Ga", "Ga", "O", "O", "O", "O", "O", "O", "O", "O", "O", "Ga", "Ga", "Ga", "Ga", "Ga", "Ga", "O", "O", "O", "O", "O", "O", "O", "O", "O", "Ga", "Ga", "Ga", "Ga", "Ga", "Ga", "O", "O", "O", "O", "O", "O", "O", "O", "O", "Ga", "Ga", "Ga", "Zn", "Zn", "Zn", "Zn", "Zn", "Zn", "Zn", "Zn", "Zn", "Zn", "Fe", "Fe", "Zn", "Zn", "Zn", "Zn", "Zn", "Zn", "Zn", "Zn", "Zn", "Zn", "Zn", "Zn", "Zn", "Zn", "Zn", "Zn", "Zn", "Zn", "Zn", "Zn", "Zn", "Zn", "Fe", "Fe", "Zn", "Zn", "Zn", "Zn"], "cartesian_positions_angstrom": [[0.293, 12.474, -15.127], [3.856, 2.224, -15.17], [1.583, 5.983, -15.045], [2.557, 8.679, -15.092], [1.671, 3.475, -14.353], [0.226, 9.818, -14.362], [2.556, 11.341, -14.296], [3.893, 4.8, -14.288], [0.79, 0.849, -14.2], [-0.336, 7.344, -14.197], [2.473, 7.204, -12.739], [-0.045, 11.601, -12.649], [-0.028, 2.877, -12.649], [2.494, 4.306, -11.951], [-0.012, 8.68, -11.946], [2.492, 12.937, -11.915], [0.956, 7.187, -11.308], [3.216, 8.569, -11.308], [0.735, 12.886, -11.295], [3.451, 2.839, -11.264], [3.265, 5.889, -11.272], [0.748, 4.236, -11.248], [0.785, 10.217, -11.227], [0.779, 1.558, -11.216], [-1.534, 11.492, -11.205], [-0.004, 5.773, -10.385], [2.484, 10.065, -10.347], [2.492, 1.442, -10.347], [2.486, 7.194, -9.847], [0.002, 2.885, -9.801], [-0.008, 11.499, -9.787], [-0.762, 7.081, -9.028], [1.513, 5.766, -9.011], [1.73, 8.748, -9.006], [-0.769, 4.448, -9.007], [4.012, 1.44, -8.992], [1.735, 2.759, -8.992], [1.728, 11.396, -8.99], [1.74, 0.123, -8.988], [-0.981, 10.061, -8.985], [2.488, 4.327, -8.139], [0.0, 8.625, -8.135], [0.002, 0.004, -8.126], [-0.002, 5.754, -7.55], [2.494, 10.071, -7.526], [2.497, 1.443, -7.524], [3.244, 5.633, -6.758], [0.756, 7.322, -6.756], [0.98, 4.316, -6.753], [0.754, 9.943, -6.747], [0.756, 1.314, -6.744], [-1.514, 8.625, -6.747], [-1.731, 11.642, -6.744], [3.255, 3.014, -6.745], [3.474, -0.002, -6.739], [2.489, 7.192, -5.9], [0.002, 11.51, -5.895], [0.003, 2.882, -5.897], [2.494, 4.316, -5.298], [-0.003, 8.63, -5.295], [4.984, 0.001, -5.29], [-0.752, 4.192, -4.502], [1.733, 5.885, -4.504], [-0.979, 7.189, -4.501], [1.737, 8.505, -4.503], [-0.76, 10.201, -4.501], [1.514, 11.506, -4.5], [-0.753, 12.823, -4.499], [4.225, 1.571, -4.499], [1.515, 2.876, -4.502], [0.0, 5.755, -3.657], [2.492, 10.072, -3.657], [2.492, 1.439, -3.657], [2.492, 7.194, -3.064], [0.0, 11.511, -3.064], [0.0, 2.878, -3.064], [3.249, 8.761, -2.24], [0.757, 7.066, -2.24], [3.471, 5.755, -2.24], [3.249, 0.128, -2.24], [-1.736, 11.382, -2.24], [0.979, 10.072, -2.24], [0.757, 4.445, -2.24], [3.249, 2.75, -2.24], [0.979, 1.439, -2.24], [0.0, 8.633, -1.417], [0.0, 0.0, -1.417], [2.492, 4.316, -1.417], [0.0, 5.755, -0.823], [2.492, 10.072, -0.823], [2.492, 1.439, -0.823], [1.736, 5.627, 0.0], [-0.757, 7.322, 0.0], [1.513, 8.633, 0.0], [-0.757, 9.944, 0.0], [1.736, 11.639, 0.0], [-0.979, 12.95, 0.0], [4.228, 1.311, 0.0], [1.736, 3.006, 0.0], [4.005, 4.316, 0.0], [2.492, 7.194, 0.823], [0.0, 11.511, 0.823], [0.0, 2.878, 0.823], [0.0, 8.633, 1.417], [2.492, 12.95, 1.417], [2.492, 4.316, 1.417], [0.757, 10.2, 2.24], [3.249, 8.505, 2.24], [0.979, 7.194, 2.24], [0.757, 1.567, 2.24], [0.757, 12.821, 2.24], [-1.513, 11.511, 2.24], [3.249, 5.884, 2.24], [0.757, 4.188, 2.24], [3.471, 2.878, 2.24], [2.492, 10.072, 3.064], [2.492, 1.439, 3.064], [0.0, 5.755, 3.064], [2.492, 7.194, 3.657], [0.0, 11.511, 3.657], [0.0, 2.878, 3.657], [-0.758, 7.062, 4.496], [1.74, 8.762, 4.495], [-0.974, 10.073, 4.494], [1.733, 11.38, 4.489], [1.74, 0.131, 4.492], [4.007, 1.442, 4.496], [1.733, 2.747, 4.497], [-0.754, 4.444, 4.5], [1.515, 5.758, 4.492], [0.004, 8.63, 5.306], [2.492, 12.946, 5.286], [2.491, 4.32, 5.297], [2.498, 10.068, 5.897], [2.493, 1.438, 5.898], [0.001, 5.765, 5.906], [-1.735, 11.649, 6.716], [0.769, 7.324, 6.734], [0.984, 4.325, 6.738], [-1.497, 8.638, 6.733], [3.244, 3.011, 6.739], [0.978, 12.942, 6.733], [0.77, 9.942, 6.741], [0.757, 1.311, 6.741], [3.246, 5.63, 6.752], [-0.0, 2.889, 7.51], [-0.005, 11.497, 7.518], [2.5, 7.213, 7.542], [2.494, 12.932, 8.12], [2.499, 4.339, 8.145], [0.012, 8.639, 8.161], [-0.777, 10.217, 8.962], [4.208, 1.548, 8.972], [-0.928, 7.173, 8.976], [1.528, 2.876, 8.985], [-0.744, 12.822, 8.972], [1.754, 8.503, 8.981], [-0.744, 4.194, 9.006], [1.715, 5.856, 9.042], [1.581, 11.521, 9.027], [2.48, 1.429, 9.791], [0.013, 5.764, 9.945], [2.511, 10.039, 9.966], [-0.016, 2.846, 10.291], [0.038, 11.504, 10.288], [2.553, 7.223, 10.327], [0.904, 1.412, 11.169], [0.969, 10.139, 11.179], [3.488, 5.807, 11.192], [-1.658, 8.716, 11.188], [3.286, 2.753, 11.253], [3.18, 0.119, 11.297], [0.739, 4.312, 11.318], [0.92, 7.09, 11.349], [-1.592, 11.414, 11.341], [2.559, 4.366, 11.786], [2.427, 12.921, 11.89], [0.056, 8.703, 11.941], [2.306, 1.435, 12.655], [-1.146, 10.686, 13.105], [0.2, 4.196, 13.252], [1.261, 6.824, 13.317], [2.496, 8.89, 14.296], [-1.1, 6.744, 14.337], [1.252, 11.141, 14.345], [0.269, 0.233, 14.378], [2.534, 4.685, 14.403], [3.845, 2.422, 14.459], [0.03, 8.944, 14.421], [1.354, 2.48, 14.652], [2.492, 0.506, 15.658], [-1.003, 10.917, 15.704], [0.287, 4.45, 15.835], [1.126, 7.068, 15.873], [-1.112, 8.309, 16.581], [0.2, 1.732, 16.655], [1.135, 9.592, 16.614], [2.429, 3.079, 16.73], [1.93, 12.122, 16.738], [3.148, 5.662, 16.754], [-1.939, 10.202, 18.184], [-0.664, 3.704, 18.221], [-1.222, 12.755, 18.377], [0.056, 6.269, 18.34], [3.536, 1.087, 18.381], [2.285, 7.589, 18.374], [-0.006, 8.798, 19.166], [1.265, 2.344, 19.237], [0.997, 11.446, 19.171], [2.281, 4.971, 19.23], [-1.166, 11.084, 20.563], [0.055, 4.632, 20.505], [2.401, 0.436, 20.51], [1.148, 6.906, 20.552], [-0.09, 0.438, 20.572], [-1.364, 6.916, 20.551], [2.155, 9.222, 20.529], [3.472, 2.696, 20.562]]}, "structure_relaxed_in_r2scan": {"lattice_angstrom": [[4.984, 0.0, 0.0], [-2.492, 12.95, 0.0], [-0.244, -3.753, 37.032]], "species": ["Zn", "Zn", "Zn", "Zn", "Zn", "Zn", "Zn", "Zn", "Zn", "Zn", "Zn", "Zn", "Zn", "Ga", "Ga", "Ga", "O", "O", "O", "O", "O", "O", "O", "O", "O", "Ga", "Ga", "Ga", "Ga", "Ga", "Ga", "O", "O", "O", "O", "O", "O", "O", "O", "O", "Ga", "Ga", "Ga", "Ga", "Ga", "Ga", "O", "O", "O", "O", "O", "O", "O", "O", "O", "Ga", "Ga", "Ga", "Ga", "Ga", "Ga", "O", "O", "O", "O", "O", "O", "O", "O", "O", "Ga", "Ga", "Ga", "Ga", "Ga", "Ga", "O", "O", "O", "O", "O", "O", "O", "O", "O", "Ga", "Ga", "Ga", "Ga", "Ga", "Ga", "O", "O", "O", "O", "O", "O", "O", "O", "O", "Ga", "Ga", "Ga", "Ga", "Ga", "Ga", "O", "O", "O", "O", "O", "O", "O", "O", "O", "Ga", "Ga", "Ga", "Ga", "Ga", "Ga", "O", "O", "O", "O", "O", "O", "O", "O", "O", "Ga", "Ga", "Ga", "Ga", "Ga", "Ga", "O", "O", "O", "O", "O", "O", "O", "O", "O", "Ga", "Ga", "Ga", "Ga", "Ga", "Ga", "O", "O", "O", "O", "O", "O", "O", "O", "O", "Ga", "Ga", "Ga", "Ga", "Ga", "Ga", "O", "O", "O", "O", "O", "O", "O", "O", "O", "Ga", "Ga", "Ga", "Zn", "Zn", "Zn", "Zn", "Zn", "Zn", "Zn", "Zn", "Zn", "Zn", "Fe", "Fe", "Zn", "Zn", "Zn", "Zn", "Zn", "Zn", "Zn", "Zn", "Zn", "Zn", "Zn", "Zn", "Zn", "Zn", "Zn", "Zn", "Zn", "Zn", "Zn", "Zn", "Zn", "Zn", "Fe", "Fe", "Zn", "Zn", "Zn", "Zn"], "cartesian_positions_angstrom": [[0.22, 12.53, -15.15], [3.754, 2.188, -15.22], [1.494, 6.034, -15.096], [2.541, 8.708, -15.147], [1.604, 3.498, -14.35], [0.209, 9.863, -14.382], [2.555, 11.336, -14.314], [3.833, 4.821, -14.291], [0.746, 0.904, -14.199], [-0.404, 7.363, -14.208], [2.473, 7.172, -12.741], [-0.064, 11.609, -12.659], [-0.027, 2.886, -12.622], [2.493, 4.303, -11.976], [-0.014, 8.676, -11.985], [2.491, 12.959, -11.94], [0.958, 7.188, -11.271], [3.221, 8.554, -11.271], [0.733, 12.868, -11.262], [3.455, 2.842, -11.222], [3.254, 5.875, -11.204], [0.761, 4.225, -11.186], [0.771, 10.201, -11.186], [0.773, 1.553, -11.142], [-1.544, 11.502, -11.182], [-0.004, 5.773, -10.376], [2.481, 10.064, -10.352], [2.494, 1.439, -10.335], [2.489, 7.192, -9.86], [0.008, 2.883, -9.799], [-0.008, 11.494, -9.81], [-0.763, 7.079, -8.994], [1.51, 5.774, -8.971], [1.738, 8.746, -8.978], [-0.76, 4.441, -8.966], [4.008, 1.44, -8.958], [1.738, 2.757, -8.95], [1.723, 11.391, -8.964], [1.75, 0.113, -8.956], [-0.983, 10.064, -8.962], [2.49, 4.331, -8.14], [0.003, 8.626, -8.143], [0.006, -0.002, -8.134], [0.0, 5.756, -7.554], [2.494, 10.068, -7.54], [2.498, 1.444, -7.527], [3.251, 5.63, -6.727], [0.75, 7.322, -6.726], [0.982, 4.323, -6.723], [0.758, 9.942, -6.727], [0.759, 1.309, -6.72], [-1.514, 8.631, -6.723], [-1.737, 11.637, -6.722], [3.252, 3.01, -6.714], [3.475, 0.002, -6.714], [2.489, 7.194, -5.901], [0.001, 11.51, -5.899], [0.004, 2.881, -5.897], [2.495, 4.317, -5.304], [-0.002, 8.632, -5.305], [4.983, 0.001, -5.299], [-0.755, 4.189, -4.481], [1.736, 5.886, -4.485], [-0.98, 7.194, -4.482], [1.735, 8.504, -4.484], [-0.756, 10.201, -4.484], [1.512, 11.509, -4.482], [-0.758, 12.82, -4.481], [4.229, 1.569, -4.479], [1.513, 2.878, -4.482], [0.0, 5.755, -3.657], [2.492, 10.072, -3.657], [2.492, 1.439, -3.657], [2.492, 7.194, -3.064], [0.0, 11.511, -3.064], [0.0, 2.878, -3.064], [3.249, 8.761, -2.24], [0.757, 7.066, -2.24], [3.471, 5.755, -2.24], [3.249, 0.128, -2.24], [-1.736, 11.382, -2.24], [0.979, 10.072, -2.24], [0.757, 4.445, -2.24], [3.249, 2.75, -2.24], [0.979, 1.439, -2.24], [0.0, 8.633, -1.417], [0.0, 0.0, -1.417], [2.492, 4.316, -1.417], [0.0, 5.755, -0.823], [2.492, 10.072, -0.823], [2.492, 1.439, -0.823], [1.736, 5.627, 0.0], [-0.757, 7.322, 0.0], [1.513, 8.633, 0.0], [-0.757, 9.944, 0.0], [1.736, 11.639, 0.0], [-0.979, 12.95, 0.0], [4.228, 1.311, 0.0], [1.736, 3.006, 0.0], [4.005, 4.316, 0.0], [2.492, 7.194, 0.823], [0.0, 11.511, 0.823], [0.0, 2.878, 0.823], [0.0, 8.633, 1.417], [2.492, 12.95, 1.417], [2.492, 4.316, 1.417], [0.757, 10.2, 2.24], [3.249, 8.505, 2.24], [0.979, 7.194, 2.24], [0.757, 1.567, 2.24], [0.757, 12.821, 2.24], [-1.513, 11.511, 2.24], [3.249, 5.884, 2.24], [0.757, 4.188, 2.24], [3.471, 2.878, 2.24], [2.492, 10.072, 3.064], [2.492, 1.439, 3.064], [0.0, 5.755, 3.064], [2.492, 7.194, 3.657], [0.0, 11.511, 3.657], [0.0, 2.878, 3.657], [-0.756, 7.064, 4.479], [1.737, 8.764, 4.475], [-0.977, 10.072, 4.477], [1.736, 11.382, 4.471], [1.736, 0.133, 4.472], [4.006, 1.44, 4.478], [1.737, 2.75, 4.478], [-0.759, 4.445, 4.48], [1.513, 5.755, 4.473], [0.004, 8.631, 5.311], [2.493, 12.947, 5.292], [2.489, 4.321, 5.305], [2.499, 10.067, 5.901], [2.493, 1.441, 5.898], [-0.003, 5.764, 5.907], [-1.729, 11.65, 6.694], [0.764, 7.327, 6.707], [0.981, 4.322, 6.711], [-1.502, 8.63, 6.714], [3.249, 3.012, 6.717], [0.979, 12.943, 6.712], [0.765, 9.943, 6.715], [0.754, 1.316, 6.719], [3.239, 5.632, 6.731], [0.001, 2.896, 7.519], [0.001, 11.496, 7.517], [2.488, 7.211, 7.545], [2.498, 12.935, 8.119], [2.502, 4.345, 8.152], [0.001, 8.633, 8.167], [-0.782, 10.222, 8.935], [4.213, 1.554, 8.943], [-0.94, 7.16, 8.95], [1.522, 2.884, 8.953], [-0.737, 12.829, 8.945], [1.749, 8.506, 8.944], [-0.74, 4.197, 8.982], [1.7, 5.861, 9.005], [1.57, 11.514, 8.983], [2.484, 1.444, 9.774], [0.005, 5.764, 9.97], [2.507, 10.037, 9.958], [-0.016, 2.857, 10.297], [0.039, 11.507, 10.278], [2.533, 7.21, 10.315], [0.931, 1.418, 11.129], [0.959, 10.123, 11.124], [3.439, 5.776, 11.156], [-1.669, 8.709, 11.132], [3.269, 2.75, 11.192], [3.224, 0.107, 11.246], [0.713, 4.324, 11.319], [0.887, 7.094, 11.304], [-1.592, 11.414, 11.32], [2.534, 4.344, 11.851], [2.46, 12.941, 11.913], [0.028, 8.718, 11.924], [2.385, 1.384, 12.587], [-1.206, 10.734, 13.157], [0.148, 4.365, 13.316], [1.235, 6.83, 13.315], [2.503, 8.857, 14.267], [-1.09, 6.717, 14.371], [1.247, 11.097, 14.388], [0.279, 0.186, 14.383], [2.523, 4.691, 14.392], [3.87, 2.428, 14.41], [0.032, 8.937, 14.398], [1.372, 2.44, 14.508], [2.532, 0.498, 15.641], [-0.987, 10.927, 15.752], [0.343, 4.495, 15.918], [1.16, 7.068, 15.896], [-1.147, 8.294, 16.553], [0.204, 1.734, 16.641], [1.124, 9.562, 16.676], [2.462, 3.018, 16.728], [1.895, 12.095, 16.724], [3.105, 5.61, 16.732], [-1.92, 10.178, 18.163], [-0.639, 3.681, 18.183], [-1.225, 12.744, 18.293], [0.064, 6.224, 18.236], [3.535, 1.026, 18.343], [2.297, 7.548, 18.341], [-0.014, 8.764, 19.124], [1.241, 2.313, 19.204], [0.951, 11.355, 19.1], [2.289, 4.895, 19.159], [-1.226, 11.077, 20.485], [0.064, 4.578, 20.474], [2.384, 0.396, 20.495], [1.171, 6.857, 20.513], [-0.112, 0.377, 20.537], [-1.33, 6.876, 20.479], [2.167, 9.177, 20.511], [3.47, 2.658, 20.492]]}}], "run_times": ["structure search with the learned potential PET-MAD, 2 runs (218 to 224 atoms): 1,237 to 1,267 s each on 16 vCPUs (AMD EPYC).", "r²SCAN relaxation in our DFT code (224 atoms): 1,548 s on 60 vCPUs (Intel Xeon).", "r²SCAN single point in our DFT code (224 atoms): 2,718 s on 60 vCPUs (Intel Xeon).", "r²SCAN relaxation in our DFT code (218 atoms): 1,643 s on 16 vCPUs (AMD EPYC).", "r²SCAN single point in our DFT code (218 atoms): 360 s on 60 vCPUs (Intel Xeon)."]}